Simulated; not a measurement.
{"formula": "Tl2AlF5", "space_group": "Cmcm", "property": "surface energy and band edges", "of": {"face": "(1 0 0)", "termination": "half a plane of Tl, with F at 0.42 Å beneath it as cut"}, "method": {"name": "r²SCAN on a slab, with HSE06 for the band edges that are marked so", "program": "dft", "known_error": "In our tests on ten faces, ionisation energies were on average 0.4 eV off in HSE06 and 0.8 in r²SCAN, and up to 1.1 and 1.7 too low (MgO), and seven faces' affinities 0.3 and 0.4 eV off on average, and up to 0.9 and 1.2; the surface energy is untested."}, "notes": ["The cut leaves half of one plane on each side, and a face that ends in a whole plane can have very different values.", "The cut breaks 30.4 Tl–F (2.93 to 3.10 Å) bonds per nm², for the two new faces together.", "The slab is bare and stoichiometric. A learned potential (PET-OMat) chose its cut and starting positions, from which r²SCAN relaxed it, with its middle held. A reconstruction may have been missed.", "The remaining notes are on the crystal's structure and ground state.", "Without spin–orbit coupling, the gap in r²SCAN of a halide of Tl or Pb is typically about 10% too narrow.", "With spin–orbit coupling a gap in r²SCAN is usually too narrow, so it needn't be nearer the real one than the gap without."], "caution": "The crystal's structure or ground state is in some doubt; see the notes after the results.", "structure": {"cell": {"a": 8.831, "b": 8.831, "c": 7.456}, "sites": [["Tl", "8g", 0.2494, 0.252, 0.25], ["Al", "4a", 0, 0, 0], ["F", "4c", 0, 0.0042, 0.25], ["F", "8e", 0.203, 0, 0], ["F", "8f", 0, 0.203, 0.5048]], "relaxed_in": "r²SCAN", "starting_structure": "a measured one from the Crystallography Open Database", "slab": {"atoms": 80, "thickness_A": 22.1, "surface_cell": {"a": 7.46, "b": 8.83, "gamma": 90.0}}}, "values": {"surface_energy_J_per_m2": 0.16, "ionisation_energy_eV": 6.29, "electron_affinity_eV": 2.03, "ionisation_energy_hse06_eV": 6.64, "electron_affinity_hse06_eV": 1.73, "gap_at_face_eV": 4.25, "tensile_surface_stress_averaged_over_directions_N_per_m": 0.3, "outer_atoms_move_out_from_slab_middle_A": {"Tl": -0.12}}, "ground_state": {"method": "r²SCAN", "program": "dft", "energy_above_hull_meV_per_atom": 12, "magnetic_order": "none"}, "notes_on_the_results": {"notes": ["The values leave out spin–orbit coupling, which takes the crystal's gap from 4.25 to 4.11 eV, and can move both band edges.", "Another cut of this face gives 0.16 J/m².", "The remaining notes are on the crystal's structure and ground state.", "The crystal's relaxation moved far from the starting structure.", "Its volume ends 6% smaller and its cell's b ends 12% shorter than in the measured structure from which it began, which is beyond the usual error.", "The crystal's structure is within 0.1 Å of space group P4/mmm."]}, "run_times": {"this_property": ["The learned potential PET-OMat, first guess at the structure, which DFT may not use (16 atoms): 10 s on 4 vCPUs (AMD EPYC).", "The learned potential PET-OMat, screening and relaxations of candidate slabs, 3 runs (at most 128 atoms): from 52 s (1 face) to 13 min (12 faces) on 16 vCPUs, summing to 16 min.", "r²SCAN relaxation in a fixed cell, 9 runs (cell with vacuum): from 17 s (48 atoms, 6 k-points, 4 steps) to 38 s (48 atoms, 6 k-points, 11 steps) on 16 vCPUs (Intel Xeon), summing to 4.1 min.", "r²SCAN single point, 9 runs (cell with vacuum): from 9 s (32 atoms, 12 k-points) to 29 s (80 atoms, 9 k-points) on 16 vCPUs (Intel Xeon), summing to 2.7 min.", "r²SCAN single point, 7 runs: from 16 s (16 atoms, 48 k-points) to 57 s (48 atoms, 4 k-points, cell with vacuum) on 4 vCPUs (Intel Xeon), summing to 4.2 min.", "r²SCAN single point with band energies, 4 runs (bands at 16 k-points, cell with vacuum): from 41 s (48 atoms, 12 k-points) to 69 s (80 atoms, 9 k-points) on 16 vCPUs (Intel Xeon), summing to 3.5 min.", "r²SCAN single point with band energies, 2 runs (16 atoms, bands at 1 k-point): 12 s (3×3×3 k-mesh) and 15 s (32 k-points) on 4 vCPUs (Intel Xeon).", "HSE06 single point with band energies (16 atoms, 3×3×3 k-mesh, bands at 1 k-point): 18 s on 16 vCPUs (AMD EPYC).", "HSE06 single point, 4 runs (4 k-points, cell with vacuum): from 24 s (32 atoms) to 1.7 min (48 atoms) on 16 vCPUs (Intel Xeon), summing to 5.0 min.", "Together these used 8.6 vCPU-hours.", "These runs were for 5 cuts of its faces together."]}}